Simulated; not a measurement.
{"formula": "Sr2Pt7Ga12", "space_group": "P-6", "property": "relaxed structure and formation energy", "method": {"name": "r²SCAN", "program": "our DFT code", "known_error": "On alloys and other crystals with few anions or none in our tests, it missed measured formation enthalpies by 0.05 eV per atom and volumes by 1.5% on average. Its competing phases and elements may have used any of our builds. Put on one zero, their energies agreed within 0.13 meV per atom in nine of ten, but about one magnetic run in fifty ended in another state."}, "notes": ["A learned potential took the relaxation's first steps, and DFT finished it. No distortion of lower symmetry was looked for, except any that an order of spins or orbitals brings, so the crystal may be unstable against one.", "The values with spin–orbit coupling rest on a further run, with no atom moved. All the others leave it out. In our tests on six compounds, our DFT code and VASP differed by 0.01 eV per atom on average in the coupling's effect on the formation energy.", "The hull is built from a list of measured and predicted phases of these elements, in the same method. Most of those were relaxed by a learned potential and then loosely by DFT, which in a few left the potential's cell as it was.", "In our tests the cohesive energies of 22 transition metals missed by 0.4 eV per atom on average, and a compound carries its elements' errors in proportion.", "The states at the Fermi level are averaged over about 0.1 eV.", "A label such as Sr1 counts that element's sites, in the structure's order.", "The formation energy is relative to fcc Sr (ferromagnetic in r²SCAN, unlike the real metal; the moments lower that metal by about 8 meV per Sr atom), fcc Pt and α-Ga.", "Our list of phases has no other structure of this formula, so none was compared."], "values": {"formation_energy_eV_per_atom": -0.745, "energy_above_hull_meV_per_atom": 20, "cohesive_energy_eV_per_atom": 4.43, "band_gap_eV": 0.0, "states_at_fermi_level_per_eV_per_atom": 0.27, "unenhanced_sommerfeld_coefficient_mJ_per_K2_per_mol_of_atoms": 0.64, "density_g_per_cm3": 10.74, "volume_Å3_per_atom": 17.5, "magnetic_order": "none", "formation_energy_with_spin_orbit_eV_per_atom": -0.726, "band_gap_with_spin_orbit_eV": 0.0, "states_at_fermi_level_with_spin_orbit_per_eV_per_atom": 0.28, "dimensions_of_bonding": 3, "is_polar": false, "nearest_neighbours_Å": {"Pt–Ga": 2.53, "Sr–Ga": 3.2, "Sr–Pt": 3.24}, "neighbours": {"Sr1": "6 Pt at 3.24 Å and 12 Ga (3 at 3.28, 6 at 3.42 and 3 at 3.51 Å)", "Sr2": "9 Ga (6 at 3.20 and 3 at 3.61 Å) and 6 Pt at 3.45 Å", "Pt1": "9 Ga (3 at 2.57 and 6 at 2.79 Å)", "Pt2": "7 Ga at 2.55 to 2.68 Å, 1 Pt at 3.22 Å and 2 Sr at 3.45 Å [1 more Ga at 3.33 Å]", "Pt3": "7 Ga at 2.53 to 2.68 Å and 2 Sr at 3.24 Å", "Ga1": "4 Pt (3 at 2.59 and 1 at 2.64 Å), 3 Ga (1 at 2.83 and 2 at 2.90 Å) and 3 Sr (2 at 3.20 and 1 at 3.51 Å) [2 more Ga at 3.49 Å]", "Ga2": "4 Pt (1 at 2.55 and 3 at 2.57 Å), 5 Ga (2 at 2.82, 1 at 2.83 and 2 at 2.88 Å) and 1 Sr at 3.28 Å", "Ga3": "4 Pt (1 at 2.53 and 3 at 2.68 Å), 5 Ga (2 at 2.82, 1 at 2.85 and 2 at 2.90 Å) and 3 Sr (2 at 3.42 and 1 at 3.61 Å)", "Ga4": "5 Pt (1 at 2.55, 2 at 2.60 and 2 at 2.79 Å) and 7 Ga at 2.85 to 3.31 Å"}, "lowest_mixture_of_other_formulas": [{"formula": "SrPt3Ga5", "space_group": "Pnma", "share_of_atoms": 0.857, "formation_energy_eV_per_atom": -0.788, "structure_is_by_analogy": true}, {"formula": "PtGa2", "space_group": "Fm-3m", "share_of_atoms": 0.143, "formation_energy_eV_per_atom": -0.63, "structure_is_from": "the Materials Project"}], "energy_above_that_mixture_meV_per_atom": 20}, "structure": {"cell": {"a": 10.113, "c": 4.149}, "sites": [["Sr", "1a", 0, 0, 0], ["Sr", "1d", "1/3", "2/3", 0.5], ["Pt", "1e", "2/3", "1/3", 0], ["Pt", "3j", 0.0269, 0.4491, 0], ["Pt", "3k", 0.25, 0.2412, 0.5], ["Ga", "3j", 0.1431, 0.7478, 0], ["Ga", "3j", 0.374, 0.1975, 0], ["Ga", "3k", 0.0202, 0.2783, 0.5], ["Ga", "3k", 0.5394, 0.4168, 0.5]], "relaxed_in": "r²SCAN", "before_relaxation": {"source": "a calculated one from the Alexandria database", "space_group": "P-6", "cell": {"a": 10.228, "c": 4.18}, "sites": [["Sr", "1a", 0, 0, 0], ["Sr", "1d", "1/3", "2/3", 0.5], ["Pt", "1e", "2/3", "1/3", 0], ["Pt", "3j", 0.0289, 0.4494, 0], ["Pt", "3k", 0.2499, 0.2399, 0.5], ["Ga", "3j", 0.1417, 0.7454, 0], ["Ga", "3j", 0.3734, 0.196, 0], ["Ga", "3k", 0.0216, 0.2786, 0.5], ["Ga", "3k", 0.5394, 0.417, 0.5]]}}, "notes_on_the_results": {"notes": ["The relaxed crystal is itself among the listed phases, one from Alexandria.", "No lower state came from starting with parallel spins."]}, "run_times": {"relaxation_and_ground_state": ["The learned potential PET-MAD, first guess at the structure, which DFT may not use (21 atoms): 14 s on 4 vCPUs (Intel Xeon).", "Our DFT code, r²SCAN single point, 4 runs (21 atoms): from 40 s (300 k-points) to 92 s (144 k-points, spin-polarised, light settings) on 4 vCPUs, summing to 4.2 min.", "Our DFT code, r²SCAN single point (21 atoms, 144 k-points, spin-polarised, light settings): 35 s on 16 vCPUs (Intel Xeon).", "Our DFT code, r²SCAN relaxation (21 atoms, 144 k-points, 5 steps): 72 s on 16 vCPUs (Intel Xeon).", "Our DFT code, r²SCAN single point with band energies (21 atoms, 160 k-points, bands at 109 k-points): 2.7 min on 4 vCPUs (Intel Xeon 6975P-C).", "Our DFT code, r²SCAN single point with density of states (21 atoms, 63 k-points, 504-point k-mesh for the density of states): 66 s on 4 vCPUs (Intel Xeon 6975P-C).", "Our DFT code, r²SCAN+SOC single point with density of states (21 atoms, 63 k-points, 504-point k-mesh for the density of states): 99 s on 16 vCPUs (AMD EPYC).", "Together these used 88 vCPU-minutes."]}}